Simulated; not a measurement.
{"series": "A film of polar (Pca2₁) Hf₀.₅Zr₀.₅O₂ (001), 8 cation planes thick, at the polar bulk's lattice, between W(110) electrodes", "what_changes": "the amount of O at the top face", "about": "These values are gathered from the members' own records, and the series may have further members that aren't given here. A pair of members is compared in the methods that have both. The methods disagree on it if two put it in opposite orders, each by more than any stated margin, and it's otherwise too close to tell if one is within that margin. Signs are counted likewise. A percentage is null where the mean size is within the margin. Agreement between methods doesn't show that they're right.", "quantities": [{"quantity": "the electron barrier at the top electrode, with the polarisation pointing towards it, with HSE06's band edges, in eV", "methods_and_checks": ["Each is a shorted, periodic stack at 0 K, relaxed in r²SCAN+rVV10 in VASP from one domain, with interfaces that the learned potential PET-MAD proposed. The other methods are single points on that structure. The electrodes are strained onto the film, by amounts and in cells that can differ between members. An alloy is one ordered arrangement. A stack with an electrode of pure Fe, Co or Ni has collinear spin, and any other has no spin, even if it's magnetic. A barrier is the distance from the Fermi level to the film's band edge, extrapolated to its outermost cations along the straight line of the electrostatic potential at its middle's atoms, whose slope is the field. In a polar (001) fluorite that line is fitted with a tail from each face, which falls to 31% a plane, so its field is the one that the middle would have without the faces' distortions. The values with HSE06's edges are r²SCAN+rVV10's, moved by HSE06's shift of the edge in the film's bulk, so for one bulk their changes are r²SCAN+rVV10's own. These ideal interfaces miss our marks against measured ones, which are rough, oxidised and full of defects. Our 52 barriers with HSE06's edges are a mean of 0.6 eV (28%) off, counting three that we couldn't calculate as wholly wrong, and their changes between electrodes 0.47 eV (94%), with 71% of signs right. In GaN the Fermi level always came out too near the valence band, by up to 1.2 eV. In our own tests, HSE06 in the whole stack differed from its edges alone by a mean of 0.15 eV, and by up to 0.7 (25%). An electrode twice as thick moved two stacks' barriers by up to 0.07 eV (3%), and Quantum ESPRESSO matched VASP's PBEsol barriers to a mean of 0.01 eV (under 1%). Faces of nearly the same energy can have very different barriers, and the search can miss a lower one. Between HfO₂, Hf₀.₅Zr₀.₅O₂ and ZrO₂ on one electrode, beyond the usual shift between those films, 30% of the barriers differed by over 0.25 eV (14% of their mean), and the worst by 2.5 eV, which can reverse the change on switching. So such a difference may come from the face that was found, and not from the film or electrode."], "members": [{"member": "1 O removed for each outermost cation", "note": "The film is reconstructed at the face that the polarisation points towards, which can move a barrier by several tenths of an eV.", "HSE06's edges on r²SCAN+rVV10's line-up": 0.92}, {"member": "1/2 O removed for each outermost cation", "note": "The film is reconstructed at the face that the polarisation points towards, which can move a barrier by several tenths of an eV.", "HSE06's edges on r²SCAN+rVV10's line-up": 1.58}, {"member": "1/6 O removed for each outermost cation", "HSE06's edges on r²SCAN+rVV10's line-up": 2.3}, {"member": "no change", "HSE06's edges on r²SCAN+rVV10's line-up": 2.46}, {"member": "1/6 O added for each outermost cation", "HSE06's edges on r²SCAN+rVV10's line-up": 2.42}, {"member": "1/2 O added for each outermost cation", "note": "It has doubts on the k-mesh.", "HSE06's edges on r²SCAN+rVV10's line-up": 1.89}, {"member": "1 O added for each outermost cation", "HSE06's edges on r²SCAN+rVV10's line-up": 1.84}]}, {"quantity": "the electron barrier at the top electrode, with the polarisation pointing towards it, in eV", "methods_and_checks": ["Each is a shorted, periodic stack at 0 K, relaxed in r²SCAN+rVV10 in VASP from one domain, with interfaces that the learned potential PET-MAD proposed. The other methods are single points on that structure. The electrodes are strained onto the film, by amounts and in cells that can differ between members. An alloy is one ordered arrangement. A stack with an electrode of pure Fe, Co or Ni has collinear spin, and any other has no spin, even if it's magnetic. A barrier is the distance from the Fermi level to the film's band edge, extrapolated to its outermost cations along the straight line of the electrostatic potential at its middle's atoms, whose slope is the field. In a polar (001) fluorite that line is fitted with a tail from each face, which falls to 31% a plane, so its field is the one that the middle would have without the faces' distortions. These ideal interfaces miss our marks against measured ones, which are rough, oxidised and full of defects. Our 52 barriers with HSE06's edges are a mean of 0.6 eV (28%) off, counting three that we couldn't calculate as wholly wrong, and their changes between electrodes 0.47 eV (94%), with 71% of signs right. In GaN the Fermi level always came out too near the valence band, by up to 1.2 eV. In our own tests, HSE06 in the whole stack differed from its edges alone by a mean of 0.15 eV, and by up to 0.7 (25%). An electrode twice as thick moved two stacks' barriers by up to 0.07 eV (3%), and Quantum ESPRESSO matched VASP's PBEsol barriers to a mean of 0.01 eV (under 1%). Faces of nearly the same energy can have very different barriers, and the search can miss a lower one. Between HfO₂, Hf₀.₅Zr₀.₅O₂ and ZrO₂ on one electrode, beyond the usual shift between those films, 30% of the barriers differed by over 0.25 eV (14% of their mean), and the worst by 2.5 eV, which can reverse the change on switching. So such a difference may come from the face that was found, and not from the film or electrode."], "members": [{"member": "1 O removed for each outermost cation", "note": "The film is reconstructed at the face that the polarisation points towards, which can move a barrier by several tenths of an eV.", "r²SCAN+rVV10": 0.5, "PBEsol": 0.4, "LDA": 0.37, "RPBE": 0.43, "TASK": 0.62}, {"member": "1/2 O removed for each outermost cation", "note": "The film is reconstructed at the face that the polarisation points towards, which can move a barrier by several tenths of an eV.", "r²SCAN+rVV10": 1.15, "PBEsol": 0.96, "LDA": 0.9, "RPBE": 1.01, "TASK": 1.41}, {"member": "1/6 O removed for each outermost cation", "r²SCAN+rVV10": 1.88, "PBEsol": 1.6, "LDA": 1.53, "RPBE": 1.68, "TASK": 2.23}, {"member": "no change", "r²SCAN+rVV10": 2.04, "PBEsol": 1.74, "LDA": 1.69, "RPBE": 1.82, "TASK": 2.4}, {"member": "1/6 O added for each outermost cation", "r²SCAN+rVV10": 1.99, "PBEsol": 1.72, "LDA": 1.66, "RPBE": 1.79, "TASK": 2.35}, {"member": "1/2 O added for each outermost cation", "note": "It has doubts on the k-mesh.", "r²SCAN+rVV10": 1.46, "PBEsol": 1.23, "LDA": 1.19, "RPBE": 1.3, "TASK": 1.78}, {"member": "1 O added for each outermost cation", "r²SCAN+rVV10": 1.42, "PBEsol": 1.2, "LDA": 1.17, "RPBE": 1.26, "TASK": 1.75}], "agreement": {"margin": 0.05, "all methods": {"on_each_member's_sign": {"agree": 7, "disagree": 0}, "on_each_pair's_order": {"agree": 19, "disagree": 0, "too_close_to_tell": 2}}, "PBEsol against r²SCAN+rVV10": {"on_each_member's_sign": {"agree": 7, "disagree": 0}, "on_each_pair's_order": {"agree": 19, "disagree": 0, "too_close_to_tell": 2}, "mean_difference": -0.227, "mean_absolute_difference_as_percent_of_the_mean_size": 15.2, "mean_absolute_difference_in_changes_between_members_as_percent_of_their_mean_size": 12.3}, "LDA against r²SCAN+rVV10": {"on_each_member's_sign": {"agree": 7, "disagree": 0}, "on_each_pair's_order": {"agree": 19, "disagree": 0, "too_close_to_tell": 2}, "mean_difference": -0.276, "mean_absolute_difference_as_percent_of_the_mean_size": 18.5, "mean_absolute_difference_in_changes_between_members_as_percent_of_their_mean_size": 13.9}, "RPBE against r²SCAN+rVV10": {"on_each_member's_sign": {"agree": 7, "disagree": 0}, "on_each_pair's_order": {"agree": 19, "disagree": 0, "too_close_to_tell": 2}, "mean_difference": -0.164, "mean_absolute_difference_as_percent_of_the_mean_size": 11.0, "mean_absolute_difference_in_changes_between_members_as_percent_of_their_mean_size": 9.0}, "TASK against r²SCAN+rVV10": {"on_each_member's_sign": {"agree": 7, "disagree": 0}, "on_each_pair's_order": {"agree": 19, "disagree": 0, "too_close_to_tell": 2}, "mean_difference": 0.3, "mean_absolute_difference_as_percent_of_the_mean_size": 20.1, "mean_absolute_difference_in_changes_between_members_as_percent_of_their_mean_size": 14.1}}}, {"quantity": "the electron barrier at the top electrode, with the polarisation pointing away from it, with HSE06's band edges, in eV", "methods_and_checks": ["Each is a shorted, periodic stack at 0 K, relaxed in r²SCAN+rVV10 in VASP from one domain, with interfaces that the learned potential PET-MAD proposed. The other methods are single points on that structure. The electrodes are strained onto the film, by amounts and in cells that can differ between members. An alloy is one ordered arrangement. A stack with an electrode of pure Fe, Co or Ni has collinear spin, and any other has no spin, even if it's magnetic. A barrier is the distance from the Fermi level to the film's band edge, extrapolated to its outermost cations along the straight line of the electrostatic potential at its middle's atoms, whose slope is the field. In a polar (001) fluorite that line is fitted with a tail from each face, which falls to 31% a plane, so its field is the one that the middle would have without the faces' distortions. The values with HSE06's edges are r²SCAN+rVV10's, moved by HSE06's shift of the edge in the film's bulk, so for one bulk their changes are r²SCAN+rVV10's own. These ideal interfaces miss our marks against measured ones, which are rough, oxidised and full of defects. Our 52 barriers with HSE06's edges are a mean of 0.6 eV (28%) off, counting three that we couldn't calculate as wholly wrong, and their changes between electrodes 0.47 eV (94%), with 71% of signs right. In GaN the Fermi level always came out too near the valence band, by up to 1.2 eV. In our own tests, HSE06 in the whole stack differed from its edges alone by a mean of 0.15 eV, and by up to 0.7 (25%). An electrode twice as thick moved two stacks' barriers by up to 0.07 eV (3%), and Quantum ESPRESSO matched VASP's PBEsol barriers to a mean of 0.01 eV (under 1%). Faces of nearly the same energy can have very different barriers, and the search can miss a lower one. Between HfO₂, Hf₀.₅Zr₀.₅O₂ and ZrO₂ on one electrode, beyond the usual shift between those films, 30% of the barriers differed by over 0.25 eV (14% of their mean), and the worst by 2.5 eV, which can reverse the change on switching. So such a difference may come from the face that was found, and not from the film or electrode."], "members": [{"member": "1 O removed for each outermost cation", "note": "The film is reconstructed at the face that the polarisation points towards, which can move a barrier by several tenths of an eV.", "HSE06's edges on r²SCAN+rVV10's line-up": 1.87}, {"member": "1/2 O removed for each outermost cation", "note": "The film is reconstructed at the face that the polarisation points towards, which can move a barrier by several tenths of an eV.", "HSE06's edges on r²SCAN+rVV10's line-up": 1.97}, {"member": "1/6 O removed for each outermost cation", "HSE06's edges on r²SCAN+rVV10's line-up": 1.92}, {"member": "no change", "HSE06's edges on r²SCAN+rVV10's line-up": 1.98}, {"member": "1/6 O added for each outermost cation", "HSE06's edges on r²SCAN+rVV10's line-up": 1.97}, {"member": "1/2 O added for each outermost cation", "note": "It has doubts on the k-mesh.", "HSE06's edges on r²SCAN+rVV10's line-up": 2.07}, {"member": "1 O added for each outermost cation", "HSE06's edges on r²SCAN+rVV10's line-up": 2.47}]}, {"quantity": "the electron barrier at the top electrode, with the polarisation pointing away from it, in eV", "methods_and_checks": ["Each is a shorted, periodic stack at 0 K, relaxed in r²SCAN+rVV10 in VASP from one domain, with interfaces that the learned potential PET-MAD proposed. The other methods are single points on that structure. The electrodes are strained onto the film, by amounts and in cells that can differ between members. An alloy is one ordered arrangement. A stack with an electrode of pure Fe, Co or Ni has collinear spin, and any other has no spin, even if it's magnetic. A barrier is the distance from the Fermi level to the film's band edge, extrapolated to its outermost cations along the straight line of the electrostatic potential at its middle's atoms, whose slope is the field. In a polar (001) fluorite that line is fitted with a tail from each face, which falls to 31% a plane, so its field is the one that the middle would have without the faces' distortions. These ideal interfaces miss our marks against measured ones, which are rough, oxidised and full of defects. Our 52 barriers with HSE06's edges are a mean of 0.6 eV (28%) off, counting three that we couldn't calculate as wholly wrong, and their changes between electrodes 0.47 eV (94%), with 71% of signs right. In GaN the Fermi level always came out too near the valence band, by up to 1.2 eV. In our own tests, HSE06 in the whole stack differed from its edges alone by a mean of 0.15 eV, and by up to 0.7 (25%). An electrode twice as thick moved two stacks' barriers by up to 0.07 eV (3%), and Quantum ESPRESSO matched VASP's PBEsol barriers to a mean of 0.01 eV (under 1%). Faces of nearly the same energy can have very different barriers, and the search can miss a lower one. Between HfO₂, Hf₀.₅Zr₀.₅O₂ and ZrO₂ on one electrode, beyond the usual shift between those films, 30% of the barriers differed by over 0.25 eV (14% of their mean), and the worst by 2.5 eV, which can reverse the change on switching. So such a difference may come from the face that was found, and not from the film or electrode."], "members": [{"member": "1 O removed for each outermost cation", "note": "The film is reconstructed at the face that the polarisation points towards, which can move a barrier by several tenths of an eV.", "r²SCAN+rVV10": 1.44, "PBEsol": 1.2, "LDA": 1.13, "RPBE": 1.27, "TASK": 1.76}, {"member": "1/2 O removed for each outermost cation", "note": "The film is reconstructed at the face that the polarisation points towards, which can move a barrier by several tenths of an eV.", "r²SCAN+rVV10": 1.55, "PBEsol": 1.3, "LDA": 1.24, "RPBE": 1.37, "TASK": 1.86}, {"member": "1/6 O removed for each outermost cation", "r²SCAN+rVV10": 1.5, "PBEsol": 1.25, "LDA": 1.2, "RPBE": 1.32, "TASK": 1.81}, {"member": "no change", "r²SCAN+rVV10": 1.56, "PBEsol": 1.3, "LDA": 1.25, "RPBE": 1.37, "TASK": 1.88}, {"member": "1/6 O added for each outermost cation", "r²SCAN+rVV10": 1.55, "PBEsol": 1.3, "LDA": 1.24, "RPBE": 1.36, "TASK": 1.9}, {"member": "1/2 O added for each outermost cation", "note": "It has doubts on the k-mesh.", "r²SCAN+rVV10": 1.64, "PBEsol": 1.36, "LDA": 1.31, "RPBE": 1.42, "TASK": 2.0}, {"member": "1 O added for each outermost cation", "r²SCAN+rVV10": 2.05, "PBEsol": 1.73, "LDA": 1.69, "RPBE": 1.79, "TASK": 2.47}], "agreement": {"margin": 0.05, "all methods": {"on_each_member's_sign": {"agree": 7, "disagree": 0}, "on_each_pair's_order": {"agree": 12, "disagree": 0, "too_close_to_tell": 9}}, "PBEsol against r²SCAN+rVV10": {"on_each_member's_sign": {"agree": 7, "disagree": 0}, "on_each_pair's_order": {"agree": 14, "disagree": 0, "too_close_to_tell": 7}, "mean_difference": -0.264, "mean_absolute_difference_as_percent_of_the_mean_size": 16.4, "mean_absolute_difference_in_changes_between_members_as_percent_of_their_mean_size": 14.6}, "LDA against r²SCAN+rVV10": {"on_each_member's_sign": {"agree": 7, "disagree": 0}, "on_each_pair's_order": {"agree": 15, "disagree": 0, "too_close_to_tell": 6}, "mean_difference": -0.319, "mean_absolute_difference_as_percent_of_the_mean_size": 19.8, "mean_absolute_difference_in_changes_between_members_as_percent_of_their_mean_size": 10.4}, "RPBE against r²SCAN+rVV10": {"on_each_member's_sign": {"agree": 7, "disagree": 0}, "on_each_pair's_order": {"agree": 12, "disagree": 0, "too_close_to_tell": 9}, "mean_difference": -0.199, "mean_absolute_difference_as_percent_of_the_mean_size": 12.3, "mean_absolute_difference_in_changes_between_members_as_percent_of_their_mean_size": 17.0}, "TASK against r²SCAN+rVV10": {"on_each_member's_sign": {"agree": 7, "disagree": 0}, "on_each_pair's_order": {"agree": 15, "disagree": 0, "too_close_to_tell": 6}, "mean_difference": 0.341, "mean_absolute_difference_as_percent_of_the_mean_size": 21.2, "mean_absolute_difference_in_changes_between_members_as_percent_of_their_mean_size": 21.7}}}, {"quantity": "the upward polarisation in the film's middle, as a share of the bulk's at the same strain, after relaxing from the upward state", "methods_and_checks": ["Each is a shorted, periodic stack at 0 K, relaxed in r²SCAN+rVV10 in VASP from one domain, with interfaces that the learned potential PET-MAD proposed. The other methods are single points on that structure. The electrodes are strained onto the film, by amounts and in cells that can differ between members. An alloy is one ordered arrangement. A stack with an electrode of pure Fe, Co or Ni has collinear spin, and any other has no spin, even if it's magnetic. The barriers' changes on switching also miss our mark. Eight are a mean of 0.7 eV (130%) from measured ones, which is worse than guessing no change. SrRuO₃'s screening length on BaTiO₃ is 2.1 and 3.4 times two measured ones. An electrode twice as thick moved two stacks' changes by 0.05 eV (14 and 10%). Faces of nearly the same energy can have very different barriers, and the search can miss a lower one. Between HfO₂, Hf₀.₅Zr₀.₅O₂ and ZrO₂ on one electrode, beyond the usual shift between those films, 30% of the barriers differed by over 0.25 eV (14% of their mean), and the worst by 2.5 eV, which can reverse the change on switching. So such a difference may come from the face that was found, and not from the film or electrode."], "members": [{"member": "1 O removed for each outermost cation", "note": "The film is reconstructed at the face that the polarisation points towards, which can move a barrier by several tenths of an eV.", "r²SCAN+rVV10": 0.81}, {"member": "1/2 O removed for each outermost cation", "note": "The film is reconstructed at the face that the polarisation points towards, which can move a barrier by several tenths of an eV.", "r²SCAN+rVV10": 0.94}, {"member": "1/6 O removed for each outermost cation", "r²SCAN+rVV10": 1.05}, {"member": "no change", "r²SCAN+rVV10": 1.07}, {"member": "1/6 O added for each outermost cation", "r²SCAN+rVV10": 1.06}, {"member": "1/2 O added for each outermost cation", "note": "It has doubts on the k-mesh.", "r²SCAN+rVV10": 0.99}, {"member": "1 O added for each outermost cation", "r²SCAN+rVV10": 0.97}]}, {"quantity": "the downward polarisation in the film's middle, as a share of the bulk's at the same strain, after relaxing from the downward state", "methods_and_checks": ["Each is a shorted, periodic stack at 0 K, relaxed in r²SCAN+rVV10 in VASP from one domain, with interfaces that the learned potential PET-MAD proposed. The other methods are single points on that structure. The electrodes are strained onto the film, by amounts and in cells that can differ between members. An alloy is one ordered arrangement. A stack with an electrode of pure Fe, Co or Ni has collinear spin, and any other has no spin, even if it's magnetic. The barriers' changes on switching also miss our mark. Eight are a mean of 0.7 eV (130%) from measured ones, which is worse than guessing no change. SrRuO₃'s screening length on BaTiO₃ is 2.1 and 3.4 times two measured ones. An electrode twice as thick moved two stacks' changes by 0.05 eV (14 and 10%). Faces of nearly the same energy can have very different barriers, and the search can miss a lower one. Between HfO₂, Hf₀.₅Zr₀.₅O₂ and ZrO₂ on one electrode, beyond the usual shift between those films, 30% of the barriers differed by over 0.25 eV (14% of their mean), and the worst by 2.5 eV, which can reverse the change on switching. So such a difference may come from the face that was found, and not from the film or electrode."], "members": [{"member": "1 O removed for each outermost cation", "note": "The film is reconstructed at the face that the polarisation points towards, which can move a barrier by several tenths of an eV.", "r²SCAN+rVV10": 1.1}, {"member": "1/2 O removed for each outermost cation", "note": "The film is reconstructed at the face that the polarisation points towards, which can move a barrier by several tenths of an eV.", "r²SCAN+rVV10": 1.07}, {"member": "1/6 O removed for each outermost cation", "r²SCAN+rVV10": 1.08}, {"member": "1/6 O added for each outermost cation", "r²SCAN+rVV10": 1.08}, {"member": "1/2 O added for each outermost cation", "note": "It has doubts on the k-mesh.", "r²SCAN+rVV10": 1.06}, {"member": "1 O added for each outermost cation", "r²SCAN+rVV10": 0.99}]}, {"quantity": "the top electrode's electron barrier with the polarisation pointing away from it, less that with it pointing towards it, in eV", "methods_and_checks": ["Each is a shorted, periodic stack at 0 K, relaxed in r²SCAN+rVV10 in VASP from one domain, with interfaces that the learned potential PET-MAD proposed. The other methods are single points on that structure. The electrodes are strained onto the film, by amounts and in cells that can differ between members. An alloy is one ordered arrangement. A stack with an electrode of pure Fe, Co or Ni has collinear spin, and any other has no spin, even if it's magnetic. A barrier is the distance from the Fermi level to the film's band edge, extrapolated to its outermost cations along the straight line of the electrostatic potential at its middle's atoms, whose slope is the field. In a polar (001) fluorite that line is fitted with a tail from each face, which falls to 31% a plane, so its field is the one that the middle would have without the faces' distortions. A cubic electrode on a perovskite starts from one registry in both polarities, and otherwise each polarity has its own lowest interfaces. A change in their bonding can outweigh the imperfect screening, and reverse the sign. The barriers' changes on switching also miss our mark. Eight are a mean of 0.7 eV (130%) from measured ones, which is worse than guessing no change. SrRuO₃'s screening length on BaTiO₃ is 2.1 and 3.4 times two measured ones. An electrode twice as thick moved two stacks' changes by 0.05 eV (14 and 10%). Faces of nearly the same energy can have very different barriers, and the search can miss a lower one. Between HfO₂, Hf₀.₅Zr₀.₅O₂ and ZrO₂ on one electrode, beyond the usual shift between those films, 30% of the barriers differed by over 0.25 eV (14% of their mean), and the worst by 2.5 eV, which can reverse the change on switching. So such a difference may come from the face that was found, and not from the film or electrode."], "members": [{"member": "1 O removed for each outermost cation", "note": "The film is reconstructed at the face that the polarisation points towards, which can move a barrier by several tenths of an eV.", "r²SCAN+rVV10": 0.95, "PBEsol": 0.79, "LDA": 0.77, "RPBE": 0.84, "TASK": 1.14}, {"member": "1/2 O removed for each outermost cation", "note": "The film is reconstructed at the face that the polarisation points towards, which can move a barrier by several tenths of an eV.", "r²SCAN+rVV10": 0.39, "PBEsol": 0.34, "LDA": 0.34, "RPBE": 0.36, "TASK": 0.46}, {"member": "1/6 O removed for each outermost cation", "r²SCAN+rVV10": -0.38, "PBEsol": -0.34, "LDA": -0.34, "RPBE": -0.36, "TASK": -0.42}, {"member": "no change", "r²SCAN+rVV10": -0.48, "PBEsol": -0.44, "LDA": -0.43, "RPBE": -0.45, "TASK": -0.51}, {"member": "1/6 O added for each outermost cation", "r²SCAN+rVV10": -0.44, "PBEsol": -0.42, "LDA": -0.42, "RPBE": -0.43, "TASK": -0.45}, {"member": "1/2 O added for each outermost cation", "note": "It has doubts on the k-mesh.", "r²SCAN+rVV10": 0.18, "PBEsol": 0.13, "LDA": 0.12, "RPBE": 0.13, "TASK": 0.21}, {"member": "1 O added for each outermost cation", "r²SCAN+rVV10": 0.63, "PBEsol": 0.52, "LDA": 0.52, "RPBE": 0.53, "TASK": 0.73}], "agreement": {"margin": 0.05, "all methods": {"on_each_member's_sign": {"agree": 7, "disagree": 0}, "on_each_pair's_order": {"agree": 19, "disagree": 0, "too_close_to_tell": 2}}, "PBEsol against r²SCAN+rVV10": {"on_each_member's_sign": {"agree": 7, "disagree": 0}, "on_each_pair's_order": {"agree": 20, "disagree": 0, "too_close_to_tell": 1}, "mean_difference": -0.0386, "mean_absolute_difference_as_percent_of_the_mean_size": 13.6, "mean_absolute_difference_in_changes_between_members_as_percent_of_their_mean_size": 13.5}, "LDA against r²SCAN+rVV10": {"on_each_member's_sign": {"agree": 7, "disagree": 0}, "on_each_pair's_order": {"agree": 20, "disagree": 0, "too_close_to_tell": 1}, "mean_difference": -0.0414, "mean_absolute_difference_as_percent_of_the_mean_size": 14.8, "mean_absolute_difference_in_changes_between_members_as_percent_of_their_mean_size": 14.9}, "RPBE against r²SCAN+rVV10": {"on_each_member's_sign": {"agree": 7, "disagree": 0}, "on_each_pair's_order": {"agree": 20, "disagree": 0, "too_close_to_tell": 1}, "mean_difference": -0.0329, "mean_absolute_difference_as_percent_of_the_mean_size": 10.1, "mean_absolute_difference_in_changes_between_members_as_percent_of_their_mean_size": 10.0}, "TASK against r²SCAN+rVV10": {"on_each_member's_sign": {"agree": 7, "disagree": 0}, "on_each_pair's_order": {"agree": 19, "disagree": 0, "too_close_to_tell": 2}, "mean_difference": 0.0443, "mean_absolute_difference_as_percent_of_the_mean_size": 13.6, "mean_absolute_difference_in_changes_between_members_as_percent_of_their_mean_size": 14.3}}}, {"quantity": "the top electrode's effective screening length, in Å", "methods_and_checks": ["Each is a shorted, periodic stack at 0 K, relaxed in r²SCAN+rVV10 in VASP from one domain, with interfaces that the learned potential PET-MAD proposed. The other methods are single points on that structure. The electrodes are strained onto the film, by amounts and in cells that can differ between members. An alloy is one ordered arrangement. A stack with an electrode of pure Fe, Co or Ni has collinear spin, and any other has no spin, even if it's magnetic. A barrier is the distance from the Fermi level to the film's band edge, extrapolated to its outermost cations along the straight line of the electrostatic potential at its middle's atoms, whose slope is the field. In a polar (001) fluorite that line is fitted with a tail from each face, which falls to 31% a plane, so its field is the one that the middle would have without the faces' distortions. The effective screening length is ε₀ times the barrier's change on switching, over the displacement field's. A cubic electrode on a perovskite starts from one registry in both polarities, and otherwise each polarity has its own lowest interfaces. A change in their bonding can outweigh the imperfect screening, and reverse the sign. The barriers' changes on switching also miss our mark. Eight are a mean of 0.7 eV (130%) from measured ones, which is worse than guessing no change. SrRuO₃'s screening length on BaTiO₃ is 2.1 and 3.4 times two measured ones. An electrode twice as thick moved two stacks' changes by 0.05 eV (14 and 10%). Faces of nearly the same energy can have very different barriers, and the search can miss a lower one. Between HfO₂, Hf₀.₅Zr₀.₅O₂ and ZrO₂ on one electrode, beyond the usual shift between those films, 30% of the barriers differed by over 0.25 eV (14% of their mean), and the worst by 2.5 eV, which can reverse the change on switching. So such a difference may come from the face that was found, and not from the film or electrode."], "members": [{"member": "1 O removed for each outermost cation", "note": "The film is reconstructed at the face that the polarisation points towards, which can move a barrier by several tenths of an eV.", "r²SCAN+rVV10": 0.081}, {"member": "1/2 O removed for each outermost cation", "note": "The film is reconstructed at the face that the polarisation points towards, which can move a barrier by several tenths of an eV.", "r²SCAN+rVV10": 0.032}, {"member": "1/6 O removed for each outermost cation", "r²SCAN+rVV10": -0.028}, {"member": "no change", "r²SCAN+rVV10": -0.035}, {"member": "1/6 O added for each outermost cation", "r²SCAN+rVV10": -0.033}, {"member": "1/2 O added for each outermost cation", "note": "It has doubts on the k-mesh.", "r²SCAN+rVV10": 0.014}, {"member": "1 O added for each outermost cation", "r²SCAN+rVV10": 0.052}]}, {"quantity": "the built-in voltage, as the top's electron barrier less the bottom's at no displacement field, in V", "methods_and_checks": ["Each is a shorted, periodic stack at 0 K, relaxed in r²SCAN+rVV10 in VASP from one domain, with interfaces that the learned potential PET-MAD proposed. The other methods are single points on that structure. The electrodes are strained onto the film, by amounts and in cells that can differ between members. An alloy is one ordered arrangement. A stack with an electrode of pure Fe, Co or Ni has collinear spin, and any other has no spin, even if it's magnetic. A barrier is the distance from the Fermi level to the film's band edge, extrapolated to its outermost cations along the straight line of the electrostatic potential at its middle's atoms, whose slope is the field. In a polar (001) fluorite that line is fitted with a tail from each face, which falls to 31% a plane, so its field is the one that the middle would have without the faces' distortions. The four built-in voltages that we checked against measurements were a mean of 1.3 V (about 190%) off, and two had the wrong sign. Faces of nearly the same energy can have very different barriers, and the search can miss a lower one. Between HfO₂, Hf₀.₅Zr₀.₅O₂ and ZrO₂ on one electrode, beyond the usual shift between those films, 30% of the barriers differed by over 0.25 eV (14% of their mean), and the worst by 2.5 eV, which can reverse the change on switching. So such a difference may come from the face that was found, and not from the film or electrode."], "members": [{"member": "1 O removed for each outermost cation", "note": "The film is reconstructed at the face that the polarisation points towards, which can move a barrier by several tenths of an eV.", "r²SCAN+rVV10": -0.76, "PBEsol": -0.67, "LDA": -0.66, "RPBE": -0.69, "TASK": -0.88}, {"member": "1/2 O removed for each outermost cation", "note": "The film is reconstructed at the face that the polarisation points towards, which can move a barrier by several tenths of an eV.", "r²SCAN+rVV10": -0.41, "PBEsol": -0.35, "LDA": -0.37, "RPBE": -0.38, "TASK": -0.46}, {"member": "1/6 O removed for each outermost cation", "r²SCAN+rVV10": -0.09, "PBEsol": -0.09, "LDA": -0.09, "RPBE": -0.09, "TASK": -0.1}, {"member": "1/6 O added for each outermost cation", "r²SCAN+rVV10": -0.01, "PBEsol": -0.01, "LDA": 0.0, "RPBE": -0.01, "TASK": 0.0}, {"member": "1/2 O added for each outermost cation", "note": "It has doubts on the k-mesh.", "r²SCAN+rVV10": -0.2, "PBEsol": -0.19, "LDA": -0.19, "RPBE": -0.2, "TASK": -0.2}, {"member": "1 O added for each outermost cation", "r²SCAN+rVV10": -0.03, "PBEsol": -0.04, "LDA": -0.02, "RPBE": -0.05, "TASK": 0.01}], "agreement": {"margin": 0.05, "all methods": {"on_each_member's_sign": {"agree": 4, "disagree": 0, "too_close_to_tell": 2}, "on_each_pair's_order": {"agree": 13, "disagree": 0, "too_close_to_tell": 2}}, "PBEsol against r²SCAN+rVV10": {"on_each_member's_sign": {"agree": 4, "disagree": 0, "too_close_to_tell": 2}, "on_each_pair's_order": {"agree": 13, "disagree": 0, "too_close_to_tell": 2}, "mean_difference": 0.025, "mean_absolute_difference_as_percent_of_the_mean_size": 11.3, "mean_absolute_difference_in_changes_between_members_as_percent_of_their_mean_size": 13.8}, "LDA against r²SCAN+rVV10": {"on_each_member's_sign": {"agree": 4, "disagree": 0, "too_close_to_tell": 2}, "on_each_pair's_order": {"agree": 14, "disagree": 0, "too_close_to_tell": 1}, "mean_difference": 0.0283, "mean_absolute_difference_as_percent_of_the_mean_size": 11.3, "mean_absolute_difference_in_changes_between_members_as_percent_of_their_mean_size": 11.8}, "RPBE against r²SCAN+rVV10": {"on_each_member's_sign": {"agree": 4, "disagree": 0, "too_close_to_tell": 2}, "on_each_pair's_order": {"agree": 13, "disagree": 0, "too_close_to_tell": 2}, "mean_difference": 0.0133, "mean_absolute_difference_as_percent_of_the_mean_size": 8.0, "mean_absolute_difference_in_changes_between_members_as_percent_of_their_mean_size": 10.8}, "TASK against r²SCAN+rVV10": {"on_each_member's_sign": {"agree": 4, "disagree": 0, "too_close_to_tell": 2}, "on_each_pair's_order": {"agree": 14, "disagree": 0, "too_close_to_tell": 1}, "mean_difference": -0.0217, "mean_absolute_difference_as_percent_of_the_mean_size": 15.3, "mean_absolute_difference_in_changes_between_members_as_percent_of_their_mean_size": 19.8}}}, {"quantity": "the energy polarised upwards less downwards, in J/m²", "methods_and_checks": ["Each is a shorted, periodic stack at 0 K, relaxed in r²SCAN+rVV10 in VASP from one domain, with interfaces that the learned potential PET-MAD proposed. The other methods are single points on that structure. The electrodes are strained onto the film, by amounts and in cells that can differ between members. An alloy is one ordered arrangement. A stack with an electrode of pure Fe, Co or Ni has collinear spin, and any other has no spin, even if it's magnetic. These energies have no measured values to be checked against. Faces of nearly the same energy can have very different barriers, and the search can miss a lower one. Between HfO₂, Hf₀.₅Zr₀.₅O₂ and ZrO₂ on one electrode, beyond the usual shift between those films, 30% of the barriers differed by over 0.25 eV (14% of their mean), and the worst by 2.5 eV, which can reverse the change on switching. So such a difference may come from the face that was found, and not from the film or electrode."], "members": [{"member": "1 O removed for each outermost cation", "note": "The film is reconstructed at the face that the polarisation points towards, which can move a barrier by several tenths of an eV.", "r²SCAN+rVV10": 0.51, "PBEsol": 0.43, "LDA": 0.41, "RPBE": 0.5}, {"member": "1/2 O removed for each outermost cation", "note": "The film is reconstructed at the face that the polarisation points towards, which can move a barrier by several tenths of an eV.", "r²SCAN+rVV10": 0.22, "PBEsol": 0.19, "LDA": 0.17, "RPBE": 0.26}, {"member": "1/6 O removed for each outermost cation", "r²SCAN+rVV10": 0.09, "PBEsol": 0.09, "LDA": 0.09, "RPBE": 0.09}, {"member": "1/6 O added for each outermost cation", "r²SCAN+rVV10": -0.05, "PBEsol": -0.07, "LDA": -0.08, "RPBE": -0.03}, {"member": "1/2 O added for each outermost cation", "note": "It has doubts on the k-mesh.", "r²SCAN+rVV10": -0.07, "PBEsol": -0.08, "LDA": -0.12, "RPBE": 0.03}, {"member": "1 O added for each outermost cation", "r²SCAN+rVV10": -0.05, "PBEsol": -0.05, "LDA": -0.1, "RPBE": 0.04}], "agreement": {"margin": 0.03, "all methods": {"on_each_member's_sign": {"agree": 3, "disagree": 1, "too_close_to_tell": 2}, "on_each_pair's_order": {"agree": 12, "disagree": 1, "too_close_to_tell": 2}}, "PBEsol against r²SCAN+rVV10": {"on_each_member's_sign": {"agree": 6, "disagree": 0}, "on_each_pair's_order": {"agree": 12, "disagree": 0, "too_close_to_tell": 3}, "mean_difference": -0.0233, "mean_absolute_difference_as_percent_of_the_mean_size": 14.1, "mean_absolute_difference_in_changes_between_members_as_percent_of_their_mean_size": 13.0}, "LDA against r²SCAN+rVV10": {"on_each_member's_sign": {"agree": 6, "disagree": 0}, "on_each_pair's_order": {"agree": 12, "disagree": 0, "too_close_to_tell": 3}, "mean_difference": -0.0467, "mean_absolute_difference_as_percent_of_the_mean_size": 28.3, "mean_absolute_difference_in_changes_between_members_as_percent_of_their_mean_size": 14.5}, "RPBE against r²SCAN+rVV10": {"on_each_member's_sign": {"agree": 3, "disagree": 1, "too_close_to_tell": 2}, "on_each_pair's_order": {"agree": 12, "disagree": 0, "too_close_to_tell": 3}, "mean_difference": 0.04, "mean_absolute_difference_as_percent_of_the_mean_size": 26.3, "mean_absolute_difference_in_changes_between_members_as_percent_of_their_mean_size": 21.8}}}, {"quantity": "the energy of the change, with the film polarised upwards, in eV for each atom or OH added, removed or replaced, against the gases' molecules", "methods_and_checks": ["Each is a shorted, periodic stack at 0 K, relaxed in r²SCAN+rVV10 in VASP from one domain, with interfaces that the learned potential PET-MAD proposed. The other methods are single points on that structure. The electrodes are strained onto the film, by amounts and in cells that can differ between members. An alloy is one ordered arrangement. A stack with an electrode of pure Fe, Co or Ni has collinear spin, and any other has no spin, even if it's magnetic. These energies have no measured values to be checked against. Faces of nearly the same energy can have very different barriers, and the search can miss a lower one. Between HfO₂, Hf₀.₅Zr₀.₅O₂ and ZrO₂ on one electrode, beyond the usual shift between those films, 30% of the barriers differed by over 0.25 eV (14% of their mean), and the worst by 2.5 eV, which can reverse the change on switching. So such a difference may come from the face that was found, and not from the film or electrode."], "members": [{"member": "1 O removed for each outermost cation", "note": "The film is reconstructed at the face that the polarisation points towards, which can move a barrier by several tenths of an eV.", "r²SCAN+rVV10": 4.93, "PBEsol": 4.6, "LDA": 5.05, "RPBE": 4.06}, {"member": "1/2 O removed for each outermost cation", "note": "The film is reconstructed at the face that the polarisation points towards, which can move a barrier by several tenths of an eV.", "r²SCAN+rVV10": 4.84, "PBEsol": 4.52, "LDA": 4.97, "RPBE": 4.02}, {"member": "1/6 O removed for each outermost cation", "r²SCAN+rVV10": 4.84, "PBEsol": 4.54, "LDA": 5.03, "RPBE": 3.95}, {"member": "1/6 O added for each outermost cation", "r²SCAN+rVV10": -4.41, "PBEsol": -4.16, "LDA": -4.62, "RPBE": -3.65}, {"member": "1/2 O added for each outermost cation", "note": "It has doubts on the k-mesh.", "r²SCAN+rVV10": -4.29, "PBEsol": -4.01, "LDA": -4.5, "RPBE": -3.39}, {"member": "1 O added for each outermost cation", "r²SCAN+rVV10": -4.11, "PBEsol": -3.84, "LDA": -4.35, "RPBE": -3.2}], "agreement": {"margin": 0.05, "all methods": {"on_each_member's_sign": {"agree": 6, "disagree": 0}, "on_each_pair's_order": {"agree": 12, "disagree": 1, "too_close_to_tell": 2}}, "PBEsol against r²SCAN+rVV10": {"on_each_member's_sign": {"agree": 6, "disagree": 0}, "on_each_pair's_order": {"agree": 14, "disagree": 0, "too_close_to_tell": 1}, "mean_difference": -0.025, "mean_absolute_difference_as_percent_of_the_mean_size": 6.4, "mean_absolute_difference_in_changes_between_members_as_percent_of_their_mean_size": 6.5}, "LDA against r²SCAN+rVV10": {"on_each_member's_sign": {"agree": 6, "disagree": 0}, "on_each_pair's_order": {"agree": 13, "disagree": 0, "too_close_to_tell": 2}, "mean_difference": -0.0367, "mean_absolute_difference_as_percent_of_the_mean_size": 4.0, "mean_absolute_difference_in_changes_between_members_as_percent_of_their_mean_size": 4.2}, "RPBE against r²SCAN+rVV10": {"on_each_member's_sign": {"agree": 6, "disagree": 0}, "on_each_pair's_order": {"agree": 13, "disagree": 0, "too_close_to_tell": 2}, "mean_difference": -0.00167, "mean_absolute_difference_as_percent_of_the_mean_size": 18.8, "mean_absolute_difference_in_changes_between_members_as_percent_of_their_mean_size": 19.1}}}, {"quantity": "the energy of the change, with the film polarised downwards, in eV for each atom or OH added, removed or replaced, against the gases' molecules", "methods_and_checks": ["Each is a shorted, periodic stack at 0 K, relaxed in r²SCAN+rVV10 in VASP from one domain, with interfaces that the learned potential PET-MAD proposed. The other methods are single points on that structure. The electrodes are strained onto the film, by amounts and in cells that can differ between members. An alloy is one ordered arrangement. A stack with an electrode of pure Fe, Co or Ni has collinear spin, and any other has no spin, even if it's magnetic. These energies have no measured values to be checked against. Faces of nearly the same energy can have very different barriers, and the search can miss a lower one. Between HfO₂, Hf₀.₅Zr₀.₅O₂ and ZrO₂ on one electrode, beyond the usual shift between those films, 30% of the barriers differed by over 0.25 eV (14% of their mean), and the worst by 2.5 eV, which can reverse the change on switching. So such a difference may come from the face that was found, and not from the film or electrode."], "members": [{"member": "1 O removed for each outermost cation", "note": "The film is reconstructed at the face that the polarisation points towards, which can move a barrier by several tenths of an eV.", "r²SCAN+rVV10": 4.51, "PBEsol": 4.24, "LDA": 4.71, "RPBE": 3.64}, {"member": "1/2 O removed for each outermost cation", "note": "The film is reconstructed at the face that the polarisation points towards, which can move a barrier by several tenths of an eV.", "r²SCAN+rVV10": 4.48, "PBEsol": 4.22, "LDA": 4.69, "RPBE": 3.59}, {"member": "1/6 O removed for each outermost cation", "r²SCAN+rVV10": 4.4, "PBEsol": 4.11, "LDA": 4.59, "RPBE": 3.52}, {"member": "1/6 O added for each outermost cation", "r²SCAN+rVV10": -4.16, "PBEsol": -3.82, "LDA": -4.24, "RPBE": -3.48}, {"member": "1/2 O added for each outermost cation", "note": "It has doubts on the k-mesh.", "r²SCAN+rVV10": -4.18, "PBEsol": -3.88, "LDA": -4.31, "RPBE": -3.44}, {"member": "1 O added for each outermost cation", "r²SCAN+rVV10": -4.07, "PBEsol": -3.8, "LDA": -4.27, "RPBE": -3.23}], "agreement": {"margin": 0.05, "all methods": {"on_each_member's_sign": {"agree": 6, "disagree": 0}, "on_each_pair's_order": {"agree": 11, "disagree": 0, "too_close_to_tell": 4}}, "PBEsol against r²SCAN+rVV10": {"on_each_member's_sign": {"agree": 6, "disagree": 0}, "on_each_pair's_order": {"agree": 12, "disagree": 0, "too_close_to_tell": 3}, "mean_difference": 0.015, "mean_absolute_difference_as_percent_of_the_mean_size": 6.7, "mean_absolute_difference_in_changes_between_members_as_percent_of_their_mean_size": 6.9}, "LDA against r²SCAN+rVV10": {"on_each_member's_sign": {"agree": 6, "disagree": 0}, "on_each_pair's_order": {"agree": 11, "disagree": 0, "too_close_to_tell": 4}, "mean_difference": 0.0317, "mean_absolute_difference_as_percent_of_the_mean_size": 3.9, "mean_absolute_difference_in_changes_between_members_as_percent_of_their_mean_size": 4.3}, "RPBE against r²SCAN+rVV10": {"on_each_member's_sign": {"agree": 6, "disagree": 0}, "on_each_pair's_order": {"agree": 13, "disagree": 0, "too_close_to_tell": 2}, "mean_difference": -0.0633, "mean_absolute_difference_as_percent_of_the_mean_size": 19.0, "mean_absolute_difference_in_changes_between_members_as_percent_of_their_mean_size": 19.3}}}]}